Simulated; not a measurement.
{"formula": "PbTiO3", "space_group": "Pm-3m", "property": "dielectric response", "method": {"name": "r²SCAN perturbation theory, at 0 K", "program": "dft"}, "notes": ["The indices and the reflectance, at normal incidence, hold well below the gap and above the vibrations, and the polarisability is by Clausius and Mossotti's relation.", "Tensors have x along a and y in the plane of a and b, and a Born tensor is that of the atom at its site's listed position, with a row for each direction of the field.", "The listed frequencies are harmonic, at Γ and transverse, with each degenerate set given once, and a negative one is imaginary. Stability away from Γ wasn't calculated.", "The remaining notes are on the crystal's structure and ground state.", "A real form can lie above another if it is made at high pressure or temperature. DFT can also misrank two forms, as r²SCAN puts rutile above anatase, and hcp Co above bcc.", "The gap in r²SCAN is typically 20 to 30% too narrow, by our tests."], "caution": "Some of these results are doubtful; see the notes after them.", "structure": {"cell": {"a": 3.935}, "sites": [["Pb", "1a", 0, 0, 0], ["Ti", "1b", 0.5, 0.5, 0.5], ["O", "3c", 0, 0.5, 0.5]], "relaxed_in": "r²SCAN", "starting_structure": "a measured one from the Crystallography Open Database"}, "values": {"static_permittivity": null, "electronic_permittivity": 7.59, "ionic_permittivity": null, "refractive_index": 2.75, "principal_refractive_indices": [2.754, 2.754, 2.754], "birefringence": 0.0, "reflectance_below_the_gap": 0.218, "electronic_polarisability_Å3_per_formula_unit": 9.99, "static_permittivity_tensor": null, "electronic_permittivity_tensor": [[7.59, 0, 0], [0, 7.59, 0], [0, 0, 7.59]], "born_charges_e": [{"site": "Pb", "mean": 3.87}, {"site": "Ti", "mean": 7.09}, {"site": "O", "mean": -3.65, "tensor": [[-5.81, 0, 0], [0, -2.58, 0], [0, 0, -2.58]]}], "infrared_active_frequencies_cm-1": [-172, 102, 485], "permittivity_that_each_adds": null, "other_optical_frequencies_cm-1": [243], "highest_polar_longitudinal_frequency_cm-1": 672}, "measured": ["Measured on PbTiO3 (P4mm): electronic permittivity 7 (300 K).", "Measured on PbTiO3 (P4mm): electronic permittivity 6.25.", "Measured on PbTiO3 (tetragonal, P4mm): highest zone-centre phonon 794 cm⁻¹ (single crystal, A1(LO3) mode, Raman).", "Measured on PbTiO3 (tetragonal perovskite, P4mm): highest zone-centre phonon 626.8 cm⁻¹ (ceramic, 300 K, unpolarised Raman).", "Measured on PbTiO3 (P4mm): refractive index 2.668 (ceramic, at 633 nm).", "Measured on PbTiO3 (tetragonal, P4mm): refractive index 2.75 (at 589 nm)."], "ground_state": {"method": "r²SCAN", "program": "dft", "energy_above_hull_meV_per_atom": 30, "magnetic_order": "none"}, "notes_on_the_results": {"notes": ["The static permittivity is too unsure to count as a result. A vibration at Γ is imaginary, at 172i cm⁻¹, so in r²SCAN the crystal would distort, unless zero-point motion or heat holds it. The ions' response holds only at a minimum. Moving the atoms along the vibration at 172i cm⁻¹ would lower the space group to P4mm, R3m or Amm2, or further, depending on how its components are combined. From the electrons and the real vibrations alone, the static permittivity would be 20.7.", "The lowest optical vibration's kinetic energy is 79% O and 16% Ti, and the highest one's 99% O.", "The structure's symmetry forbids piezoelectricity.", "The remaining notes are on the crystal's structure and ground state.", "The crystal lies 30 meV per atom above another structure of this formula, a measured one (COD 2107521) in space group P4mm."], "on_the_method": {"known_error": "In our tests of r²SCAN on salts of Pb or Bi, without spin–orbit coupling, no electronic permittivity under 10 was compared with a measurement."}}, "run_times": {"this_property": ["r²SCAN DFPT Γ-point phonons, permittivity and Born charges with their ground state (5 atoms, 256 k-points, 256-point k-mesh for the field's response in a reduced basis): 56 s on 4 vCPUs (AMD EPYC 9R45)."]}}